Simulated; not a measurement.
{"formula": "K8At5Br3", "space_group": "R-3m", "property": "point defect", "of": {"defect": "Sr on K's site", "site": ["K", "6c", 0, 0, 0.2579]}, "method": {"name": "r²SCAN+rVV10 supercell at one k-point, searched from several starting structures in PBEsol, corrected for its size, and set against HSE06's band edges", "program": "VASP 6.6.1, with our DFT code for the band edges and the permittivity, and pydefect 0.10.1 for the correction", "known_error": "Twenty donors' levels were 0.15 eV from measured ones on average, but the seven deeper than 0.1 eV were 0.4 off and the worst 1.4; formation energies were 0.5 eV off for Schottky and Frenkel pairs, nearly all in halides, and a like calculation of neutral oxygen vacancies was 0.8 eV off."}, "notes": ["Charges from +1 to −1 were calculated, in a supercell of 48 atoms whose images lie 9.8 Å apart. There, at one mean-value k-point, away from Γ, VASP relaxed eleven defect structures with PBEsol, and then, with r²SCAN+rVV10, the best at each charge that the defect held. A relaxation stops, often at its first step in the second functional, once it is predicted to gain under 4 meV more in the first or 8 meV in the second, and that gain is counted. One that runs out of steps may have up to 50 meV left. The size correction (after Kumagai and Oba) uses a static permittivity of 5.1. Of two sites it is on the one that is lowest at a charge of +1, by 0.04 eV in PBEsol. Its other charges were started only there, and on another site its levels may differ.", "The remaining notes are on the crystal's structure and ground state.", "Nearly all the compounds of At from which the hull is built are copies of like elements' compounds, so a missing competing phase is likelier than usual.", "Spin–orbit coupling, left out unless a result names it, is strong in At. In our r²SCAN tests it raised four astatides' formation energies by 0.2 eV per At atom, lowered KAtF₄'s by as much, and narrowed the astatides' gaps by up to 0.9 eV.", "The gap in r²SCAN+rVV10 is typically 20 to 30% too narrow, by our tests.", "With spin–orbit coupling a gap in r²SCAN+rVV10 is usually too narrow, so it needn't be nearer the real one than the gap without."], "caution": "Some of these results are doubtful; see the notes after them.", "values": {"host_band_gap_eV": 4.01, "stable_charges": [1, 0], "transition_levels": [{"charges": "+1/0", "above_valence_band_eV": 3.85, "below_conduction_band_eV": 0.16, "kind": "shallow donor"}], "formation_energy_with_fermi_level_at_valence_band_top_eV": {"+1": -3.37, "0": 0.49}, "formation_energy_with_fermi_level_in_mid_gap_eV": -1.36, "growth_for_these_energies": {"favours_the_defect": "most", "chemical_potentials_from_elements_at_0_K_eV": {"Sr": 0.0, "K": -0.28}, "in_equilibrium_with": ["the phases into which the crystal would decompose, in its place", "elemental Sr", "solid KBr from the Materials Project", "solid KSr₂Br₅ from the Materials Project"]}}, "structure": {"cell": {"a": 9.811, "c": 24.129}, "sites": [["K", "6c", 0, 0, 0.2579], ["K", "18h", 0.1609, 0.8391, 0.5891], ["At", "3a", 0, 0, 0], ["At", "3b", 0, 0, 0.5], ["At", "9d", 0.5, 0, 0.5], ["Br", "9e", 0.5, 0, 0]], "relaxed_in": "r²SCAN+rVV10", "starting_structure": "a guess, made by putting other elements into another crystal's structure, with its cell estimated from like compounds, by learned potentials and a fit to DFT's volumes"}, "ground_state": {"method": "r²SCAN+rVV10", "program": "our DFT code", "energy_above_hull_meV_per_atom": 15, "magnetic_order": "none"}, "notes_on_the_results": {"notes": ["Aligned by the mean electrostatic potential, HSE06's valence-band top lies 0.32 eV below r²SCAN+rVV10's, and its conduction-band bottom 0.11 eV above r²SCAN+rVV10's, whose gap is 3.59 eV with the supercell's settings. These values leave out spin–orbit coupling, which narrows the ground state's gap by 0.81 eV. Unless it is said below, a deep level stays put while those edges move, so its depth changes by that edge's shift.", "The level (+1/0) is shallow: no deeper state of its electron was found by a search that began in PBEsol, and a hydrogen-like model with a calculated band mass of 0.31 free-electron masses binds it by roughly 0.16 eV.", "At a charge of +1, it has 3 Br at 3.12 Å and 3 At at 3.41 Å, where K had 3 Br at 3.37 Å and 3 At at 3.59 Å.", "These energies put the crystal 15 meV per atom above its competing phases of other formulas, which is within the functional's error, so it is taken as level with them, which narrows the chemical potentials' range or fixes them.", "With the Fermi level at the valence-band top, the formation energy is 5.15 eV at a charge of −1. By these runs that charge is never stable, and in a larger cell the defect may not keep it.", "Br₂ is taken as no richer than at 1000 K and 1 bar, and all else is at 0 K. With the Fermi level less than 3.37 eV above the valence-band top its energy is below zero, so it would form until it had pushed the Fermi level back.", "Only the nearest neighbours are listed, so longer bonds may be left out. HSE06 often makes so wide a gap too narrow, by a few tenths of an eV or, in the widest, by over 2 eV, so levels may lie further from one edge or both than is given, and one just inside the true gap may be missed. The edges' error also passes into the formation energies of charged states, and of those with a shallow or localised carrier."]}, "run_times": {"this_property": ["Our DFT code, r²SCAN single point, 2 runs (16 atoms): 23 s (16 k-points) and 52 s (4×4×4 k-mesh) on 4 vCPUs (Intel Xeon).", "Our DFT code, r²SCAN single point with band energies (16 atoms, 16 k-points, bands at 26 k-points): 18 s on 16 vCPUs (Intel Xeon).", "Our DFT code, r²SCAN single point with band energies, 2 runs (16 atoms): 22 s (16 k-points, bands at 3 k-points) and 43 s (3×3×3 k-mesh, bands at 4 k-points) on 4 vCPUs (Intel Xeon).", "Our DFT code, HSE06 single point (16 atoms, 2×2×2 k-mesh): 39 s on 16 vCPUs (AMD EPYC).", "Our DFT code, r²SCAN DFPT Γ-point phonons, permittivity and Born charges with their ground state (16 atoms, 16 k-points, 144-point k-mesh for the field's response in a reduced basis): 12 min on 16 vCPUs (Intel Xeon).", "pydefect, finite-size charge corrections, 12 runs: 2 to 3 s each on 4 vCPUs, summing to 27 s.", "Its runs, timed or not, include those on the perfect crystal, and any on an element, but not those behind its hull of competing phases."]}}